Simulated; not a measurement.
{"formula": "BaCa2Y6O12", "space_group": "P-6", "property": "lattice thermal conductivity", "of": {"temperature_K": 300}, "method": {"name": "the phonons' Boltzmann equation with three-phonon, four-phonon and isotope scattering, and wave-like tunnelling between branches, on forces from r²SCAN", "program": "The DFT code, phono3py 4.13 and FourPhonon 1.3, with our own scripts for the force constants", "known_error": "In our test of r²SCAN near 300 K on 44 crystals that are bonded in three dimensions, it lay typically 13% above single crystals' measured values and 50% above polycrystals', and one in ten was off by a factor of 2."}, "notes": ["The crystal is taken as perfectly ordered, and any mixing of its elements on one kind of site, as in a solid solution, would usually lower the conductivity, and greatly if their masses differ widely.", "The conductivity is a mean over directions, for the perfect lattice as it is at 0 K, whether or not that survives to this temperature.", "The force constants were fitted to the forces in 68 randomly displaced supercells, with Born charges found by perturbation theory with r²SCAN.", "The strongest bonds set the cubic forces' share, which says little of a loosely held atom.", "The carriers' medians are weighted by the heat that each mode carries, and that of the free path needn't be the product of the other two. These medians follow whichever modes still carry the heat, so more scattering can raise them.", "The carriers' speed along a direction is only its part that way, and the figures that name no direction are of the mean.", "Branches are counted from the lowest at each wavevector.", "The phonons' mesh has 325 wavevectors, and a listed mode's share of the heat is that of all its equivalent wavevectors together. The modes nearest Γ also stand for the longer waves that the mesh misses, so their shares, and those of the lowest frequencies, depend on the mesh.", "Tunnelling between branches is in the conductivity, and is left out of the shares of the heat and of the medians.", "Wavevectors q are in the reciprocal axes of the conventional cell.", "The remaining notes are on the crystal's structure and ground state.", "The gap in r²SCAN is typically 20 to 30% too narrow, by our tests."], "caution": "Some of these results are doubtful; see the notes after them.", "structure": {"cell": {"a": 10.207, "c": 3.379}, "sites": [["Ba", "1a", 0, 0, 0], ["Ca", "1c", "1/3", "2/3", 0], ["Ca", "1f", "2/3", "1/3", 0.5], ["Y", "3j", 0.0008, 0.3481, 0], ["Y", "3k", 0.3471, 0.3467, 0.5], ["O", "3j", 0.1125, 0.8051, 0], ["O", "3j", 0.5288, 0.3922, 0], ["O", "3k", 0.1315, 0.5261, 0.5], ["O", "3k", 0.2777, 0.0985, 0.5]], "relaxed_in": "r²SCAN", "starting_structure": "a calculated one from the Materials Project"}, "values": {"conductivity_W_per_m_K": 3.4, "conductivity_by_axis_W_per_m_K": {"a": 2.3, "b": 2.3, "c": 5.5}, "isotopically_pure_conductivity_W_per_m_K": 3.4, "conductivity_in_100_nm_grains_W_per_m_K": 2.7, "conductivity_by_axis_within_one_100_nm_grain_W_per_m_K": {"a": 1.6, "b": 1.6, "c": 4.8}, "frequency_below_which_heat_is_carried_in_100_nm_grains_cm-1": {"50%": 95, "90%": 224}, "percent_of_heat_by_the_lowest_three_branches_in_100_nm_grains": 34, "lattice_thermal_diffusivity_mm2_per_s": 1.4, "isochoric_heat_capacity_MJ_per_m3_K": 2.38, "heat_carriers": {"median_free_path_nm": 14, "median_speed_km_per_s": 2.9, "median_lifetime_ps": 5.0, "percent_of_heat_capacity_that_carries_half_the_heat": 1.0}, "heat_carriers_along_the_best_direction": {"median_speed_km_per_s": 2.4, "median_lifetime_ps": 2.3, "percent_of_heat_capacity_that_carries_half_the_heat": 2.3}, "heat_carriers_along_the_worst_direction": {"median_speed_km_per_s": 2.5, "median_lifetime_ps": 13, "percent_of_heat_capacity_that_carries_half_the_heat": 0.09}, "frequency_below_which_heat_is_carried_cm-1": {"50%": 72, "90%": 206}, "percent_of_heat_by_frequency_cm-1": {"0 to 50": 37, "50 to 100": 25, "100 to 150": 17, "150 to 200": 10, "200 to 250": 5, "250 to 300": 2, "over 300": 4}, "percent_of_heat_by_branch": {"1": 15, "2": 22, "3": 6, "4": 15, "5": 3, "6": 3, "7 to 63": 36}, "modes_that_carry_the_most_heat": [{"branch": 2, "at": "q = (1/5, 0, 0)", "equivalent_wavevectors": 6, "frequency_cm-1": 27, "speed_km_per_s": 3.5, "lifetime_ps": 42, "percent_of_heat": 7.8}, {"branch": 4, "at": "q = (1/5, 0, 0)", "equivalent_wavevectors": 6, "frequency_cm-1": 47, "speed_km_per_s": 6.0, "lifetime_ps": 14, "percent_of_heat": 7.7}, {"branch": 2, "at": "q = (1/5, 0, 1/13)", "equivalent_wavevectors": 12, "frequency_cm-1": 41, "speed_km_per_s": 3.5, "lifetime_ps": 18, "percent_of_heat": 6.5}, {"branch": 4, "at": "q = (1/5, 0, 1/13)", "equivalent_wavevectors": 12, "frequency_cm-1": 72, "speed_km_per_s": 5.8, "lifetime_ps": 6.0, "percent_of_heat": 5.5}, {"branch": 1, "at": "q = (1/5, 0, 1/13)", "equivalent_wavevectors": 12, "frequency_cm-1": 36, "speed_km_per_s": 3.1, "lifetime_ps": 16, "percent_of_heat": 4.3}, {"branch": 1, "at": "q = (1/5, 0, 0)", "equivalent_wavevectors": 6, "frequency_cm-1": 24, "speed_km_per_s": 2.9, "lifetime_ps": 30, "percent_of_heat": 4.0}, {"branch": 2, "at": "q = (0, 0, 1/13)", "equivalent_wavevectors": 2, "frequency_cm-1": 24, "speed_km_per_s": 3.2, "lifetime_ps": 28, "percent_of_heat": 1.7}, {"branch": 1, "at": "q = (0, 0, 1/13)", "equivalent_wavevectors": 2, "frequency_cm-1": 24, "speed_km_per_s": 3.2, "lifetime_ps": 28, "percent_of_heat": 1.7}], "heat_capacity_weighted_anharmonic_linewidth_percent_of_frequency": 3.2, "cubic_forces_at_classical_thermal_displacements_percent_of_harmonic": 15, "four_phonon_percent_of_heat_carrying_phonons_scattering": 6, "tunnelling_percent_of_conductivity": 17}, "ground_state": {"method": "r²SCAN", "program": "dft", "energy_above_hull_meV_per_atom": 39, "magnetic_order": "none"}, "notes_on_the_results": {"notes": ["The conductivity would be 6% higher without four-phonon scattering, and 2% lower in the relaxation-time approximation.", "Our own correction for the longest sound waves, which phono3py's mesh samples poorly, gives 13% of the conductivity.", "The grains' walls are taken to scatter every phonon. The conductivity in grains includes 0.56 W/(m K) of tunnelling, which was calculated again with the walls' scattering added to the modes' widths. The values by axis within one grain include tunnelling.", "Tunnelling isn't calculated again for the mean values without four-phonon scattering and with one isotope of each element, but is held at 0.56 W/(m K).", "By the fitted force constants, the lowest optical mode at Γ is 44 cm⁻¹, moving the atoms mostly along c, with 84% of its kinetic energy on Ba and 11% on Y; and the lowest mode of the waves that double the cell, at M, is 40 cm⁻¹, moving the atoms mostly along c, with 96% of its kinetic energy on Ba. Under 40 cm⁻¹ the fit can be off by tens of cm⁻¹, and can hide a weak instability. A mode can be low because its atoms are heavy, so these shares needn't show which atom is held most loosely.", "A separate calculation of its harmonic spectrum, by frozen waves, found no imaginary mode at its own wavevectors."]}, "run_times": {"this_property": ["Drawing of randomly displaced supercells: 3 s on 4 vCPUs (AMD EPYC).", "r²SCAN single point, 36 runs: from 18 s (105 atoms, 2 k-points) to 1.8 min (105 atoms, 2×2×2 k-mesh) on 4 vCPUs, summing to 24 min.", "r²SCAN single point, 35 runs: from 7 s (84 atoms, 4 k-points) to 29 s (105 atoms, 2×2×2 k-mesh) on 16 vCPUs, summing to 7.0 min.", "r²SCAN single point (105 atoms, 4 k-points): 3 s on one H100 GPU.", "r²SCAN DFPT permittivity and Born charges with their ground state (21 atoms, 63 k-points, further k-points of its own for the field's response): 60 s on 4 vCPUs (Intel Xeon 6975P-C).", "phono3py and FourPhonon, phonon Boltzmann transport with three-phonon scattering and randomly sampled four-phonon processes, after a fit of force constants to given forces (21 atoms, 325 three-phonon q-points): 4.3 min on 16 vCPUs (AMD EPYC).", "Together these used 4.7 vCPU-hours and 3 s of an H100."]}}